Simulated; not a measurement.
{"fragment": "Ni(acac)2", "formula": "NiC10H14O4", "covered_by": "Cl*, 8 in the cell, or 5.2 a nm²", "abbreviations": {"acac": "acetylacetonate, C5H7O2"}, "face": "NiSi(111)", "about": "Part of a network of reactions for the thermal atomic layer deposition of NiSi on itself. The slab was cut from the crystal at rev-vdW-DF2's lattice (a = 5.156, b = 3.364, c = 5.600 Å), and is 8.2 Å thick, with its lowest 57% of atoms held and Ni and Si outermost. In rev-vdW-DF2 it had the lowest surface energy, by only 1 to 3%, of 39 endings of 9 low-index faces that aren't polar, each in its smallest cell, at chemical potentials midway between those of the film's equilibria with its two neighbouring solids. In rev-vdW-DF2's tests of this slab with Cl, CO and an adatom, a finer k-mesh than the energies' moved an energy of adsorption by up to 0.01 eV (0.8%), a wider cell (where the site was the same) by 0.009 eV (0.7%), and more held layers by 0.03 eV (2.3%), where the percentages are of those energies' mean size.", "method": "Plane-wave PAW DFT in our DFT code. rev-vdW-DF2 made the structures and vibrations, from starts that learned potentials proposed, and r²SCAN+rVV10, optB88-vdW and RPBE are single points on those structures. optB88-vdW is close kin to rev-vdW-DF2, so their agreement shows little. RPBE has no dispersion, so it binds large fragments too weakly, to the slab and to each other. A star marks what is adsorbed. Energies are electronic, with no zero-point energy unless they say so. PET-MAD ran with D3 dispersion. The slab is Ni56Si64, with its lowest 68 atoms held, in a cell of 1.54 nm² by 27.5 Å, with a dipole correction. Its k-mesh is 2×2 shifted for structures and 3×3 shifted for energies, which are extrapolated from a Gaussian smearing of 0.2 eV. Each energy had a search for lower electronic states. rev-vdW-DF2's also tested for a magnet, and the other methods have spin only where it found one. In a bond or a structure the slab's atoms are marked (s) and the layer's (l), and z is from the slab's highest atom under the layer alone. Atoms count as bonded within 1.22 times the sum of their covalent radii plus 0.1 Å, and hollows of different stacking aren't told apart. Wavenumbers are with the slab held still, so by the reduced mass the stretch of a bond to one of its atoms is too low, by up to about half where that atom is much the lighter. The layer is held still too, so the stretch of a heavy atom's bond to one of its light atoms can be several times too low. The layer's copies are spectators, and whatever the equation names is added to them. Every structure has that same count, which stay whole on the slab but are arranged anew, and its energy is taken against the layer alone, as its own search arranged it, which needn't be the lowest way. What is added can squeeze the spectators into the rest of a small cell, which can cost more than on a wide face at this coverage. Only a metal atom that is added, bare or in a complex, may bond to spectators, and not if one of its ligands is their like. Any other bond to one counts as another species, and so as another step. Whether such a layer would form, or last at a process's temperature, isn't tested here.", "the_layer_alone_in_rev-vdW-DF2": {"copies_by_their_bonds": {"Cl to 1 Si": 8}}, "known_errors": ["Against 9 binding energies of H, O and small molecules on Ru, Rh and Ir, derived from measurements, the mean absolute error was 0.33 eV (29% of the mean size) in rev-vdW-DF2, 0.49 (43%) in r²SCAN+rVV10, 0.33 (29%) in optB88-vdW and 0.29 (25%) in RPBE. In rev-vdW-DF2, all of them were too strong. RPBE's error is mostly that of NH₃ and two alkanes, which it binds too weakly or not at all. In rev-vdW-DF2, 7 differences between them of over 0.2 eV (0.61 on average) were 25% off, and 100% had the right sign. So rev-vdW-DF2 missed our pass mark (0.2 eV and 25%, with differences under 50% off and 85% right in sign). Trends between faces are barely tested. No measured case had a halogen, a precursor or a large ligand, or was on Mo or a compound.", "In all 26 whole reactions that were checked against tabulated enthalpies (of metal halides, carbonyls and RuO₄), all four methods put the way from the gaseous precursor to the film too far uphill, by a mean 1.6 to 1.9 eV a molecule (47% to 57% of the mean size). Their spread doesn't show this error, and how it's shared among the steps is unknown.", "That check is of clean faces. Among spectators only two values were checked, water's binding among O on Ru and CO's barrier to burning among O on Rh (with 0.44 of a layer, against the measured 0.5), and the mean absolute error was 0.18 eV (20% of the mean size) in rev-vdW-DF2, 0.33 (37%) in r²SCAN+rVV10, 0.18 (21%) in optB88-vdW and 0.27 (30%) in RPBE. These are too few for a pass.", "A lower arrangement may exist. A fragment that is no step's reactant has seldom had such a start.", "Of 161 random states and tops on covered faces, a search twice as long from another seed found one lower by over 0.1 eV for 29 (18%), by 1.12 eV at most, and only a higher one for 25. It found one for 1 of the 2 that had none.", "In 14 random cases with no spin in the narrower cells, VASP's r²SCAN+rVV10 gave the saddles' heights over their two ends within 0.008 eV of this program's on average (1.0% of their mean size), and 0.04 eV at worst."], "search": "The learned potential PET-MAD relaxed 56 starts, and then 88 changes to the lowest. The starts brought the free molecule down onto the layer or into a hole in it, or took its poses from the clean face, so a lower form may lie behind a barrier. Another learned potential relaxed the lowest again. DFT relaxed 6 of the proposed structures.", "reaction": "Ni(acac)2(g) → Ni(acac)2*", "its_energy_eV": {"covered": {"rev-vdW-DF2": -1.25, "r²SCAN+rVV10": -1.59, "optB88-vdW": -1.44, "RPBE": 1.68, "range": "3.27 eV, 219% of their mean size (0.34 eV without RPBE)", "signs": "differ, but only by RPBE's"}, "clean": {"rev-vdW-DF2": -2.47, "r²SCAN+rVV10": -2.86, "optB88-vdW": -2.65, "RPBE": -0.01}}, "rise_from_the_clean_face_eV": {"rev-vdW-DF2": 1.21, "r²SCAN+rVV10": 1.27, "optB88-vdW": 1.21, "RPBE": 1.69, "range": "0.48 eV, 36% of their mean size (0.06 eV without RPBE)", "signs": "agree"}, "in_rev-vdW-DF2": {"bonded": "C to 1 Si; O to 1 Si (×2); C to 1 Ni (×2)", "bonded_on_the_clean_face": "Ni to 1 Si; C to 1 Si; O to 1 Si (×2)", "bonds_to_the_slab_Å": {"C6–Si(s)": [1.96], "O7–Si(s)": [1.78], "C8–Ni(s)": [2.23], "C10–Ni(s)": [2.29], "O15–Si(s)": [1.79]}, "own_bonds_Å": {"C2–C6": 1.52, "Ni1–O7": 1.91, "C6–O7": 1.46, "C6–C8": 1.51, "C8–C10": 1.38, "C10–C11": 1.49, "Ni1–O15": 1.94, "C10–O15": 1.42, "C16–C20": 1.5, "Ni1–O21": 1.81, "C20–O21": 1.29, "C20–C22": 1.4, "C22–C24": 1.4, "C24–C25": 1.5, "Ni1–O29": 1.81, "C24–O29": 1.29}, "bader_charge_e": -1.47, "bader_charges_e": {"Ni1": 0.99, "C2": 0.04, "C6": -0.13, "O7": -1.24, "C8": -0.12, "C10": 0.36, "C11": 0.04, "O15": -1.24, "C16": 0.02, "C20": 0.72, "O21": -1.05, "C22": -0.03, "C24": 0.72, "C25": 0.02, "O29": -1.05}, "work_function_eV": {"the_layer_alone": 5.55, "with_it": 4.23}, "to_the_nearest_spectators_Å": ["H12–Cl(l) 2.71", "H18–Cl(l) 2.79", "H27–Cl(l) 2.90"], "structure_Å": "Ni1 0.00 0.00 2.43; C2 3.38 0.26 2.96; H3 3.55 1.33 2.84; H4 2.68 0.10 3.80; H5 4.34 -0.23 3.20; C6 2.77 -0.34 1.71; O7 1.57 0.44 1.42; C8 2.50 -1.80 1.91; H9 3.31 -2.34 2.42; C10 1.26 -2.43 1.89; C11 0.97 -3.67 2.66; H12 0.32 -4.36 2.11; H13 1.90 -4.19 2.92; H14 0.44 -3.38 3.59; O15 0.13 -1.68 1.47; C16 -0.12 3.24 4.93; H17 0.85 3.11 5.43; H18 0.02 3.99 4.13; H19 -0.85 3.60 5.65; C20 -0.54 1.93 4.31; O21 0.18 1.57 3.31; C22 -1.61 1.20 4.83; H23 -2.16 1.61 5.67; C24 -2.03 -0.02 4.29; C25 -3.25 -0.71 4.83; H26 -3.38 -0.51 5.90; H27 -4.14 -0.33 4.30; H28 -3.19 -1.79 4.64; O29 -1.46 -0.62 3.31; Si(s) 3.61 -0.68 -0.03; Si(s) 1.06 1.00 -0.19; Ni(s) 2.35 -2.74 -0.10; Si(s) 0.24 -1.82 -0.31; Cl(l) -2.33 -3.77 2.05; Cl(l) -1.26 4.92 1.83; Cl(l) -4.47 -1.25 1.57"}, "run_times": ["a search for a fragment's layers with the learned potential PET-MAD (144 atoms): 4,273 s on 16 vCPUs (AMD EPYC).", "anneals by molecular dynamics, and relaxations with a learned potential, and not DFT (128 atoms): 38 s on one shared H100.", "relaxations with a learned potential, and not DFT, 2 runs (128 to 157 atoms): 1 to 2 s each on one shared H100.", "rev-vdW-DF2 relaxation of a slab in our DFT code, 11 runs (128 to 157 atoms): 82 to 2,020 s each on 16 vCPUs (AMD EPYC, Intel Xeon).", "rev-vdW-DF2 single point on a slab in our DFT code, with a search for lower electronic states, 4 runs (128 to 157 atoms): 94 to 3,963 s each on 16 vCPUs (Intel Xeon).", "a search for a fragment's poses with the learned potential PET-MAD (149 atoms): 3,573 s on 16 vCPUs (AMD EPYC).", "a search for a fragment's poses among spectators with the learned potential PET-MAD (157 atoms): 3,373 s on 16 vCPUs (Intel Xeon).", "r²SCAN+rVV10 single point on a slab in our DFT code, with a search for lower electronic states, 2 runs (128 to 157 atoms): 222 to 361 s each on 16 vCPUs (AMD EPYC).", "optB88-vdW single point on a slab in our DFT code, with a search for lower electronic states, 2 runs (128 to 157 atoms): 84 to 139 s each on 16 vCPUs (AMD EPYC).", "RPBE single point on a slab in our DFT code, with a search for lower electronic states, 2 runs (128 to 157 atoms): 105 to 151 s each on 16 vCPUs (Intel Xeon).", "a run of our DFT code that needed more memory (157 atoms): 1,698 s on 16 vCPUs (Intel Xeon).", "rev-vdW-DF2 single point on a slab in our DFT code, with a search for lower electronic states (157 atoms): 323 s on 32 vCPUs (AMD EPYC).", "rev-vdW-DF2 force constants of an adsorbate by finite differences in our DFT code, 5 runs (157 atoms): 864 to 2,441 s each on 16 vCPUs (AMD EPYC, Intel Xeon).", "rev-vdW-DF2 relaxation with a molecule's height held in our DFT code, with the learned potential PET-MAD choosing the steps (157 atoms): 627 s on 16 vCPUs (AMD EPYC).", "r²SCAN+rVV10 single point on a slab in our DFT code, with a search for lower electronic states (157 atoms): 505 s on 32 vCPUs (AMD EPYC).", "optB88-vdW single point on a slab in our DFT code, with a search for lower electronic states (157 atoms): 373 s on 32 vCPUs (Intel Xeon).", "RPBE single point on a slab in our DFT code, with a search for lower electronic states (157 atoms): 215 s on 32 vCPUs (AMD EPYC)."]}